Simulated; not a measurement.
{"formula": "La4PTe3", "space_group": "I4/mmm", "property": "electric field gradients and quadrupole couplings", "method": {"name": "r²SCAN+rVV10", "program": "dft", "known_error": "In our tests on 74 crystals, 83 quadrupole couplings of various elements lay typically 10% from the measured ones, and within 25% four times in five, though small ones can be far off."}, "notes": ["The gradients are for atoms at rest. Vzz is the tensor's principal value of largest size. A coupling is the size of eQVzz/h, for the isotope's tabulated quadrupole moment Q (Stone, IAEA, INDC(NDS)-0833, 2021). A site's number counts its element's sites in the structure's order.", "Spin–orbit coupling is left out, which can move the gradients at and beside Te. In our tests it moved some heavy elements' by next to nothing, and Bi's in Bi₂Se₃ by over half."], "caution": "Some of these results are doubtful; see the notes after them.", "values": {"sites": {"La1": {"Vzz_1e21_V_per_m2": -2.92, "asymmetry": 0.13, "Vzz_axis": "at right angles to c (towards a neighbouring P)", "isotope": "139La", "quadrupole_coupling_size_MHz": 14.5, "highest_NQR_line_MHz": 3.11}, "La2": {"Vzz_1e21_V_per_m2": -1.76, "asymmetry": 0.0, "Vzz_axis": "along c (towards a neighbouring P)", "isotope": "139La", "quadrupole_coupling_size_MHz": 8.75, "highest_NQR_line_MHz": 1.87}, "P": {"Vzz_1e21_V_per_m2": -3.08, "asymmetry": 0.0}, "Te1": {"Vzz_1e21_V_per_m2": 8.47, "asymmetry": 0.0}, "Te2": {"Vzz_1e21_V_per_m2": -1.2, "asymmetry": 0.0}}}, "structure": {"cell": {"a": 6.365, "c": 12.75}, "sites": [["La", "4c", 0, 0.5, 0], ["La", "4e", 0, 0, 0.2287], ["P", "2a", 0, 0, 0], ["Te", "2b", 0, 0, 0.5], ["Te", "4d", 0, 0.5, 0.25]], "relaxed_in": "r²SCAN+rVV10", "starting_structure": "a calculated one, made by putting other elements into a structure from the Materials Project or the Crystallography Open Database and relaxing it with the learned potential PET-OMat"}, "ground_state": {"method": "r²SCAN+rVV10", "program": "dft", "energy_above_hull_meV_per_atom": 50, "magnetic_order": "none"}, "notes_on_the_results": {"notes": ["At P, Te1 and Te2, a coarser mesh of k-points may change the gradient by up to a quarter, or by 0.04 × 10²¹ V/m² where it is small.", "The remaining notes are on the crystal's structure and ground state.", "Another structure of this formula, one from Alexandria in space group Cmmm, lies 44 meV per atom below the crystal."]}, "run_times": {"this_property": ["r²SCAN+rVV10 single point with electric field gradients, 2 runs (8 atoms): 13 s (800 k-points) and 20 s (1,600 k-points) on 16 vCPUs (AMD EPYC)."]}}